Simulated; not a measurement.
{"formula": "Ra2FePaO6", "space_group": "Fm-3m", "property": "electric field gradients and quadrupole couplings", "method": {"name": "r²SCAN+U (U = 2.5 eV on Fe)", "program": "dft", "known_error": "In our tests on 74 crystals, none a known magnet or with a U, 83 quadrupole couplings lay typically 10% from the measured ones, but small ones can be far off, and in four salts with nearly degenerate d orbitals Fe's Mössbauer splittings were mostly 1.6 to 3 times too large."}, "notes": ["The gradients are for atoms at rest. Vzz is the tensor's principal value of largest size. A coupling is the size of eQVzz/h, for the isotope's tabulated quadrupole moment Q (Stone, IAEA, INDC(NDS)-0833, 2021).", "Spin–orbit coupling is left out, which can move the gradients at and beside Pa. In our tests it moved some heavy elements' by next to nothing, and Bi's in Bi₂Se₃ by over half.", "The gradients are those of the magnetic state, whose order, uneven filling of the orbitals or slight distortion can give a site a gradient or an asymmetry that the structure's symmetry forbids. Where it makes a site's atoms differ, the largest is given. An NQR line leaves out the hyperfine field of that order, which would split it.", "The remaining notes are on the crystal's structure and ground state.", "Nearly all the compounds of Ra from which the hull is built are copies of like elements' compounds, so a missing competing phase is likelier than usual.", "Few compounds of Pa have been made, so a missing competing phase is likelier than usual.", "In our tests on oxides, the gap in r²SCAN with a U missed measured ones by 0.5 eV on average, and was about as often too wide as too narrow.", "With spin–orbit coupling a gap in r²SCAN+U is usually too narrow, so it needn't be nearer the real one than the gap without.", "r²SCAN+U can choose the wrong magnetic order, or give one to a crystal that really has none."], "caution": "The crystal's structure or ground state is in some doubt; see the notes after the results.", "structure": {"cell": {"a": 8.515}, "sites": [["Ra", "8c", 0.25, 0.25, 0.25], ["Fe", "4a", 0, 0, 0], ["Pa", "4b", 0.5, 0.5, 0.5], ["O", "24e", 0.2437, 0, 0]], "relaxed_in": "r²SCAN+U (U = 2.5 eV on Fe)", "starting_structure": "a guess, made by putting other elements into another crystal's structure, with its cell estimated from like compounds, by learned potentials and a fit to DFT's volumes"}, "values": {"sites": {"Ra": {"Vzz_1e21_V_per_m2": 0.0}, "Fe": {"Vzz_1e21_V_per_m2": -0.006, "asymmetry": 0.0}, "Pa": {"Vzz_1e21_V_per_m2": null}, "O": {"Vzz_1e21_V_per_m2": 1.99, "asymmetry": 0.0, "Vzz_axis": "along ⟨100⟩ (along its bonds to Fe and Pa)", "isotope": "17O", "quadrupole_coupling_size_MHz": 1.23, "highest_NQR_line_MHz": 0.369}}}, "ground_state": {"method": "r²SCAN+U", "program": "dft", "energy_above_hull_meV_per_atom": 0, "magnetic_order": "antiferromagnetic"}, "notes_on_the_results": {"notes": ["In 10²¹ V/m², Vzz comes out as −0.15 (asymmetry 0.00) at Pa. That isn't given as a value, since the f shell may be partly filled, and this calculation can't be relied on for which of its orbitals are filled.", "Among the atoms of O, Vzz lies along 3 different directions.", "By Löwdin's projections, O's p orbital along the axis of Vzz holds 1.61 electrons, and the two across it 1.66 each on average. These counts move charge from anions to cations, so they compare only between sites with like neighbours, and to about 0.03 electron. In our tests an imbalance of under 0.2 electron followed the gradient poorly.", "The remaining notes are on the crystal's structure and ground state.", "In rougher runs, whose k-points may differ, another magnetic order lies only 1.9 meV per Fe above the one that is given, and has a gap in r²SCAN+U that is about 0.3 eV narrower."]}, "run_times": {"this_property": ["r²SCAN+U single point with electric field gradients (20 atoms, 108 k-points, spin-polarised): 21 s on 16 vCPUs (Intel Xeon).", "r²SCAN+U single point (20 atoms, 108 k-points, spin-polarised): 18 s on 16 vCPUs (Intel Xeon).", "Together these used 10 vCPU-minutes."]}}